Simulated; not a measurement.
{"material": "amorphous Ti₆₅Hf₂₃Nb₁₂ oxide", "family": "optical oxide films and glasses", "design": {"base": "Ti", "second": "Nb", "second_percent": 12, "third": "Hf", "third_percent": 23, "fourth": null, "fourth_percent": 0}, "nominal_atomic_percent": {"Hf": 7.52, "Nb": 3.92, "O": 67.32, "Ti": 21.24}, "method": "One cell of this glass, which learned potentials quenched from the melt and DFT then relaxed. One cell's values scatter about the glass's. Springs kept the hot anions from pairing. So fast a quench leaves more disorder than a real glass has, and the composition may really crystallise or unmix. VASP then calculated the cells in r²SCAN+rVV10 at one k-point, without spin. A cell counts as relaxed if no force is over 0.15 eV/Å. A learned potential proposes how the ions follow a strain or a field, and directions in which it slides are pinned. That can leave one cell's modulus a fifth too high. The moduli are Voigt's averages, an upper bound. Neighbours are counted within 1.32 times the cation's usual distance to its three nearest anions, and their means are over the cations. The mean bond length averages each kind of bond's median. The formation energy is from the elements' crystals and molecules, whose runs had their own cutoff and k-meshes, with no correction. The electrons' responses are plain r²SCAN's. The spectrum is of independent electrons on a finer mesh, with the empty bands raised by HSE06's shift. Tauc's line is fitted where α is 30,000 to 200,000 per cm, and no gap is given where it ends well below the cells' lowest transitions. The index is at 633 nm, from ε∞ in a finite field, with that spectrum's dispersion.", "check_against_measurements": {"summary": "Against measurements on dense films and bulk glasses of oxides and oxynitrides, this method's mean error, and its root-mean-square error in a change, were: density 1% low and 5% (45 cases); Young's modulus 18% low and 21% (29 cases); index 1% high and 3% (34 cases); dielectric constant κ 3% low and 37% (76 cases); Tauc gap 13% low and 23% (31 cases, and 1 with no value). Over amorphous materials of all sorts, they were 1% high and 2% for 50 bond lengths, and 1% high and 13% for 53 coordination numbers. No formation energy or thermal conductivity was compared.", "properties": {"density": {"bar": "met", "least_change_taken_as_resolved": "12%"}, "Young's modulus": {"bar": "missed, with an error in a change of 21% (23% among films), against a bar of 11% and 64% for predicting no change", "least_change_taken_as_resolved": "26%"}, "refractive index": {"bar": "missed, with an error in a change of 4.1% among films, against a bar of 3.5% and 19% for predicting no change", "least_change_taken_as_resolved": "7%"}, "dielectric constant κ": {"bar": "missed, with an error in a change of 37% (45% among films), against a bar of 15% and 90% for predicting no change", "least_change_taken_as_resolved": "57%"}, "Tauc gap": {"bar": "missed, with an error in a change of 23%, against a bar of 9% and 39% for predicting no change", "least_change_taken_as_resolved": "26%"}, "mean bond length": {"bar": "missed, with an error in a change of 2.7% among films, against a bar of 2% and 22% for predicting no change", "least_change_taken_as_resolved": "4%"}, "mean coordination number": {"bar": "missed, with an error in a change of 13% (15% among films), against a bar of 10% and 69% for predicting no change", "least_change_taken_as_resolved": "17%"}}}, "atoms_in_the_cell": {"Hf": 8, "Nb": 4, "O": 68, "Ti": 21}, "density_g_per_cm3": 5.545, "youngs_modulus_gpa": 121.738, "mean_coordination": 6.061, "mean_bond_length_angstrom": 2.001, "formation_energy_ev_per_atom": -3.345, "static_dielectric_constant": 26.629, "refractive_index": 2.346, "tauc_gap_ev": 4.085, "bulk_modulus_gpa": 101.062, "shear_modulus_gpa": 46.85, "electronic_dielectric_constant": 5.214, "hse06_gap_between_levels_at_gamma_ev": 4.113, "failures": [], "structure_from_the_learned_potential": {"cubic_cell_side_angstrom": 10.539, "positions_angstrom": {"Hf": [[0.562, 0.884, 9.941], [8.269, 7.207, 5.005], [0.905, 2.093, 6.101], [3.491, 5.484, 1.601], [1.412, 4.648, 8.461], [2.93, 10.463, 7.741], [5.604, 0.501, 10.274], [1.185, 6.285, 3.972]], "Nb": [[5.601, 8.513, 7.386], [4.331, 3.565, 6.9], [4.798, 6.173, 4.47], [8.856, 4.31, 6.893]], "O": [[1.663, 6.213, 5.964], [10.452, 10.126, 0.901], [0.522, 5.137, 10.237], [7.469, 2.74, 6.563], [0.08, 3.484, 7.325], [4.966, 9.524, 0.808], [4.802, 2.107, 0.856], [7.908, 8.435, 3.387], [10.082, 7.58, 2.33], [10.117, 5.777, 7.844], [9.95, 8.8, 8.547], [2.486, 3.263, 7.029], [9.326, 3.103, 5.141], [3.41, 5.493, 7.838], [5.772, 6.931, 8.445], [8.237, 4.164, 8.661], [1.845, 6.487, 1.904], [3.081, 5.465, 3.824], [3.852, 6.86, 0.018], [1.962, 9.862, 9.523], [4.938, 4.502, 5.451], [0.501, 4.812, 2.652], [7.678, 3.512, 0.738], [1.897, 1.394, 0.885], [8.758, 5.437, 2.167], [7.017, 0.937, 1.231], [4.537, 9.893, 6.427], [1.286, 8.294, 3.929], [10.171, 2.533, 2.367], [8.346, 0.874, 3.359], [2.875, 3.432, 1.924], [4.319, 7.263, 5.943], [7.744, 3.443, 3.198], [1.153, 0.187, 3.103], [3.24, 4.455, 10.217], [1.653, 6.977, 8.654], [2.589, 9.008, 1.422], [5.849, 4.905, 0.058], [6.712, 1.836, 9.082], [9.791, 5.713, 4.656], [6.913, 8.235, 6.188], [1.349, 2.875, 4.331], [7.761, 9.182, 1.011], [6.657, 6.689, 1.494], [5.612, 10.088, 3.329], [0.801, 7.775, 0.174], [5.386, 4.029, 8.394], [4.843, 1.849, 6.555], [4.428, 7.258, 2.761], [1.49, 2.77, 9.453], [0.909, 0.741, 7.848], [6.22, 9.987, 8.479], [2.61, 0.804, 5.827], [1.714, 8.981, 6.608], [3.847, 1.187, 9.246], [3.487, 1.534, 3.467], [9.066, 6.797, 10.535], [9.576, 8.421, 5.867], [3.461, 9.669, 4.099], [5.169, 4.537, 2.605], [9.347, 1.707, 10.405], [6.597, 6.203, 4.105], [5.756, 2.141, 4.016], [8.717, 0.371, 7.395], [7.832, 5.691, 6.356], [3.669, 8.547, 8.347], [0.117, 0.326, 5.444], [6.752, 0.53, 5.529]], "Ti": [[3.018, 2.583, 10.521], [6.866, 3.589, 9.586], [10.113, 9.727, 6.937], [4.687, 5.733, 9.292], [6.909, 4.955, 1.829], [0.056, 5.993, 1.186], [0.763, 9.01, 1.921], [4.589, 2.667, 2.603], [10.234, 7.143, 9.13], [7.312, 10.066, 2.621], [7.089, 0.999, 7.302], [4.655, 0.558, 4.855], [1.486, 2.006, 2.758], [1.681, 9.896, 4.737], [2.512, 8.231, 10.103], [8.57, 2.001, 1.43], [7.563, 2.097, 4.632], [4.204, 9.029, 2.408], [8.234, 7.584, 1.557], [2.57, 7.272, 7.014], [9.525, 4.123, 3.486]]}}, "structure_relaxed_by_dft": {"cubic_cell_side_angstrom": 10.525, "positions_angstrom": {"Hf": [[0.567, 0.876, 9.9], [8.264, 7.179, 4.984], [0.886, 2.105, 6.096], [3.472, 5.468, 1.601], [1.423, 4.633, 8.464], [2.928, 10.451, 7.718], [5.609, 0.496, 10.249], [1.192, 6.273, 3.961]], "Nb": [[5.6, 8.492, 7.369], [4.325, 3.56, 6.908], [4.797, 6.137, 4.45], [8.855, 4.316, 6.917]], "O": [[1.658, 6.202, 5.955], [10.416, 10.123, 0.895], [0.521, 5.12, 10.223], [7.454, 2.738, 6.563], [0.067, 3.461, 7.37], [4.945, 9.517, 0.801], [4.81, 2.106, 0.848], [7.898, 8.425, 3.377], [10.061, 7.569, 2.317], [10.109, 5.776, 7.825], [9.968, 8.821, 8.554], [2.47, 3.278, 6.994], [9.357, 3.071, 5.171], [3.42, 5.488, 7.83], [5.781, 6.93, 8.454], [8.192, 4.194, 8.674], [1.84, 6.494, 1.906], [3.077, 5.44, 3.812], [3.836, 6.845, 0.014], [1.968, 9.848, 9.502], [4.934, 4.481, 5.448], [0.515, 4.799, 2.647], [7.653, 3.496, 0.805], [1.89, 1.386, 0.872], [8.773, 5.419, 2.151], [7.015, 0.932, 1.224], [4.529, 9.869, 6.414], [1.271, 8.281, 3.921], [10.138, 2.53, 2.352], [8.319, 0.902, 3.358], [2.869, 3.426, 1.901], [4.324, 7.237, 5.928], [7.713, 3.533, 3.321], [1.147, 0.194, 3.089], [3.226, 4.448, 10.185], [1.655, 6.961, 8.638], [2.574, 8.985, 1.417], [5.833, 4.902, 0.095], [6.707, 1.843, 9.075], [9.791, 5.7, 4.647], [6.899, 8.208, 6.153], [1.326, 2.878, 4.311], [7.729, 9.184, 1.002], [6.656, 6.692, 1.494], [5.601, 10.072, 3.33], [0.797, 7.761, 0.167], [5.373, 4.008, 8.415], [4.818, 1.842, 6.539], [4.412, 7.245, 2.761], [1.504, 2.746, 9.425], [0.914, 0.742, 7.816], [6.217, 9.973, 8.463], [2.603, 0.81, 5.803], [1.723, 8.97, 6.591], [3.853, 1.187, 9.214], [3.459, 1.532, 3.439], [9.042, 6.799, 10.499], [9.559, 8.386, 5.873], [3.452, 9.653, 4.09], [5.137, 4.538, 2.618], [9.331, 1.718, 10.325], [6.603, 6.163, 4.054], [5.737, 2.133, 3.999], [8.709, 0.368, 7.381], [7.813, 5.669, 6.33], [3.669, 8.527, 8.328], [0.116, 0.314, 5.428], [6.731, 0.534, 5.531]], "Ti": [[3.025, 2.576, 10.498], [6.85, 3.586, 9.627], [10.096, 9.717, 6.917], [4.699, 5.718, 9.284], [6.92, 4.967, 1.897], [0.049, 5.983, 1.181], [0.754, 9.003, 1.914], [4.587, 2.662, 2.604], [10.22, 7.153, 9.114], [7.303, 10.056, 2.638], [7.075, 1.003, 7.301], [4.631, 0.56, 4.857], [1.498, 2.01, 2.74], [1.673, 9.885, 4.724], [2.514, 8.206, 10.069], [8.583, 1.966, 1.379], [7.548, 2.113, 4.645], [4.19, 9.014, 2.401], [8.221, 7.589, 1.529], [2.577, 7.257, 6.997], [9.54, 4.101, 3.504]]}}, "run_times": ["melt and quench on the learned potential PET-MAD-S 1.6 (with VASP's single points, to correct its pressure), 6 runs (98 to 101 atoms): 3,527 to 4,049 s each on 4 vCPUs (Intel Xeon).", "r²SCAN+rVV10 relaxation in VASP, 6 runs (98 to 101 atoms): 466 to 4,098 s each on 16 vCPUs (AMD EPYC, Intel Xeon).", "r²SCAN response to a field in VASP, 4 runs (98 to 101 atoms): 1,059 to 1,746 s each on 16 vCPUs (AMD EPYC, Intel Xeon).", "r²SCAN+rVV10 force constants in VASP, 4 runs (98 to 101 atoms): 659 to 1,188 s each on 16 vCPUs (AMD EPYC, Intel Xeon).", "r²SCAN+rVV10 elastic constants in VASP, 6 runs (98 to 101 atoms): 1,064 to 2,760 s each on 16 vCPUs (AMD EPYC, Intel Xeon).", "HSE06 levels in VASP, 4 runs (98 to 101 atoms): 210 to 270 s each on 16 vCPUs (AMD EPYC, Intel Xeon).", "r²SCAN optical spectrum in VASP, 4 runs (98 to 101 atoms): 622 to 1,339 s each on 16 vCPUs (AMD EPYC, Intel Xeon)."]}